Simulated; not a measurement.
{"formula": "NbCoAl", "space_group": "Amm2", "property": "plasma frequency and Fermi velocity", "method": {"name": "r²SCAN", "program": "The DFT code and BoltzTraP2 26.3.1", "known_error": "In our tests on 28 metals, its plasma frequencies missed the measured ones by 13% in the median and were mostly too high, most of all in the magnets Fe and FeSn, at 1.7 and 2.6 times the measured."}, "notes": ["BoltzTraP2 interpolated the bands from 1294 irreducible k-points. The sums over the Fermi surface are at 300 K, without spin–orbit coupling, averaged over magnetic domains. The plasma frequency is Drude's, unscreened. All electrons are taken to have one mean free path λ, which isn't calculated. Correlations that make electrons heavier are left out.", "These are the figures of the magnetic order that is given, and can change much with that order.", "The remaining notes are on the crystal's structure and ground state.", "r²SCAN puts the magnetic metals Cr, Fe and Co too low in energy beside many of their compounds, so one that has been made can seem unstable, most of all where that element is among its competing phases.", "r²SCAN can give a metal moments that are too large, or that the real one lacks, and can choose the wrong order."], "caution": "The crystal's structure or ground state is in some doubt; see the notes after the results.", "values": {"plasma_frequency_eV": 1.4, "rms_fermi_velocity_1e5_m_per_s": 1.19, "resistivity_times_mean_free_path_1e-16_ohm_m2": 32.4, "lowest_plasma_frequency_eV": 1.15, "highest_plasma_frequency_eV": 1.68, "resistivity_times_mean_free_path_along_best_axis_1e-16_ohm_m2": 23.6, "resistivity_times_mean_free_path_along_worst_axis_1e-16_ohm_m2": 45.4}, "structure": {"cell": {"a": 7.958, "b": 5.025, "c": 8.43}, "sites": [["Nb", "4c", 0.1759, 0, 0], ["Nb", "4c", 0.2962, 0, 0.3296], ["Co", "2a", 0, 0, 0.4936], ["Co", "2b", 0.5, 0, 0.8268], ["Co", "4d", 0, 0.2412, 0.2509], ["Al", "4c", 0.2392, 0, 0.6723], ["Al", "4e", 0.5, 0.2431, 0.0717]], "relaxed_in": "r²SCAN", "starting_structure": "a calculated one from the Materials Project"}, "ground_state": {"method": "r²SCAN", "program": "dft", "energy_above_hull_meV_per_atom": 112, "magnetic_order": "antiferromagnetic"}, "notes_on_the_results": {"notes": ["The plasma frequency is 1.68 eV along c, 1.31 along b and 1.15 along a, with a root mean square of 1.40. On their own k-mesh, these sums have 0.74 states per eV and atom at the Fermi level.", "The resistivity times λ is 23.6 × 10⁻¹⁶ Ω m² along c, 35.3 along b and 45.4 along a, with a harmonic mean of 32.4.", "The remaining notes are on the crystal's structure and ground state.", "In its magnetic order, a distortion strains the crystal by up to 0.4% and shifts atoms by up to 0.02 Å, which is averaged out in the structure that is given."]}, "run_times": {"this_property": ["r²SCAN single point with band energies, 11 runs (24 atoms, 280 k-points, spin-polarised): from 1.8 min (bands at 73 k-points) to 5.0 min (bands at 320 k-points) on 16 vCPUs (AMD EPYC), summing to 37 min.", "BoltzTraP2, band interpolation and Boltzmann transport, 4 runs (24 atoms, 26 bands): from 5 s (73 irreducible k-points) to 13 s (1,294 irreducible k-points) on 4 vCPUs (AMD EPYC), summing to 31 s.", "Together these used 10 vCPU-hours."]}}